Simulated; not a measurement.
{"formula": "CsAgIn2Cl8", "space_group": "R-3", "property": "Bader charges", "method": {"name": "r²SCAN+rVV10, with Bader's analysis of the density", "program": "our DFT code", "known_error": "In our tests on over 100 crystals, our DFT code's and VASP's mean charges of an element differed by 0.01 e in the median, and by about 0.3 e at most, in perchlorates, where our DFT code's match a calculation with all the electrons."}, "notes": ["A Bader charge is not an oxidation state: in a salt it's usually smaller, and in an alloy it also counts how the atoms share the space.", "Our own script averages the atoms' charges, and gives any maximum of the density on a bond between two like atoms of a non-metal or metalloid to those atoms.", "The remaining notes are on the crystal's structure and ground state.", "r²SCAN+rVV10 puts Cu's and Ag's filled d levels too high, so such a compound's gap is typically 1 to 2 eV too narrow, and can close."], "values": {"mean_charges_e": {"Cs": 0.89, "Ag": 0.65, "In": 1.66, "Cl": -0.61}, "mean_basin_volumes_Å3": {"Cs": 37.9, "Ag": 19.2, "In": 17.4, "Cl": 31.4}}, "structure": {"cell": {"a": 6.581, "c": 27.457}, "sites": [["Cs", "3a", 0, 0, 0], ["Ag", "3b", 0, 0, 0.5], ["In", "6c", 0, 0, 0.2466], ["Cl", "6c", 0, 0, 0.3333], ["Cl", "18f", 0.0035, 0.3133, 0.1107]], "relaxed_in": "r²SCAN+rVV10", "starting_structure": "a calculated one from the Alexandria database"}, "ground_state": {"method": "r²SCAN+rVV10", "program": "our DFT code", "energy_above_hull_meV_per_atom": 54, "magnetic_order": "none"}, "run_times": {"this_property": ["Our DFT code, r²SCAN+rVV10 single point with Bader charges (12 atoms, 196 k-points): 13 s on 16 vCPUs (Intel Xeon)."]}}